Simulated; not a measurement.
{"formula": "BaBiTaO6", "space_group": "P-31c", "property": "Bader charges", "method": {"name": "r²SCAN, with Bader's analysis of the density", "program": "our DFT code", "known_error": "In our tests on over 100 crystals, our DFT code's and VASP's mean charges of an element differed by 0.01 e in the median, and by about 0.3 e at most, in perchlorates, where our DFT code's match a calculation with all the electrons."}, "notes": ["A Bader charge is not an oxidation state: in a salt it's usually smaller, and in an alloy it also counts how the atoms share the space.", "Our own script averages the atoms' charges, and gives any maximum of the density on a bond between two like atoms of a non-metal or metalloid to those atoms.", "The values leave out spin–orbit coupling.", "The remaining notes are on the crystal's structure and ground state.", "The gap in r²SCAN is typically 20 to 30% too narrow, by our tests."], "values": {"mean_charges_e": {"Ba": 1.71, "Bi": 2.61, "Ta": 3.0, "O": -1.22}, "mean_basin_volumes_Å3": {"Ba": 26.4, "Bi": 12.9, "Ta": 9.2, "O": 16.8}}, "structure": {"cell": {"a": 5.516, "c": 11.36}, "sites": [["Ba", "2b", 0, 0, 0], ["Bi", "2c", "1/3", "2/3", 0.25], ["Ta", "2d", "2/3", "1/3", 0.25], ["O", "12i", 0.0144, 0.3977, 0.6493]], "relaxed_in": "r²SCAN", "starting_structure": "a calculated one from the Alexandria database"}, "ground_state": {"method": "r²SCAN", "program": "our DFT code", "energy_above_hull_meV_per_atom": 50, "magnetic_order": "none"}, "run_times": {"this_property": ["Our DFT code, r²SCAN single point with Bader charges (18 atoms, 196 k-points): 21 s on 4 vCPUs (AMD EPYC)."]}}